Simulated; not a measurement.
{"formula": "Rb2Cd3SnP4", "space_group": "Cm", "property": "plasma frequency and Fermi velocity", "method": {"name": "r²SCAN+rVV10", "program": "The DFT code and BoltzTraP2 26.3.1", "known_error": "In our tests on 28 metals, its plasma frequencies missed the measured ones by 13% in the median and were mostly too high, most of all in the magnets Fe and FeSn, at 1.7 and 2.6 times the measured."}, "notes": ["BoltzTraP2 interpolated the bands from 13002 irreducible k-points. The sums over the Fermi surface are at 300 K, without spin–orbit coupling. The plasma frequency is Drude's, unscreened. All electrons are taken to have one mean free path λ, which isn't calculated. Correlations that make electrons heavier are left out."], "caution": "Some of these results are doubtful; see the notes after them.", "values": {"plasma_frequency_eV": 0.51, "rms_fermi_velocity_1e5_m_per_s": 2.65, "resistivity_times_mean_free_path_1e-16_ohm_m2": 569, "lowest_plasma_frequency_eV": 0.12, "highest_plasma_frequency_eV": 0.67, "resistivity_times_mean_free_path_along_best_axis_1e-16_ohm_m2": 347, "resistivity_times_mean_free_path_along_worst_axis_1e-16_ohm_m2": null}, "structure": {"cell": {"a": 18.209, "b": 4.311, "c": 7.486, "beta": 114.27}, "sites": [["Rb", "2a", 0, 0, 0], ["Rb", "2a", 0.4976, 0, 0.4824], ["Cd", "2a", 0.1726, 0, 0.5128], ["Cd", "2a", 0.2978, 0, 0.9695], ["Cd", "2a", 0.6725, 0, 0.9847], ["Sn", "2a", 0.8077, 0, 0.4546], ["P", "2a", 0.1323, 0, 0.7943], ["P", "2a", 0.3547, 0, 0.6788], ["P", "2a", 0.6541, 0, 0.3111], ["P", "2a", 0.8559, 0, 0.1817]], "relaxed_in": "r²SCAN+rVV10", "starting_structure": "a calculated one, made by putting other elements into a structure from the Materials Project or the Crystallography Open Database and relaxing it with the learned potential PET-OMat"}, "ground_state": {"method": "r²SCAN+rVV10", "program": "dft", "energy_above_hull_meV_per_atom": 1, "magnetic_order": "none"}, "notes_on_the_results": {"notes": ["The plasma frequency is 0.67 eV along b, 0.56 at 2° from c and 0.12 at 2° from the normal to the bc plane, with a root mean square of 0.51. On their own k-mesh, these sums have 0.038 states per eV and atom at the Fermi level.", "The resistivity times λ is 347 × 10⁻¹⁶ Ω m² along b, 457 at 3° from c and 5000 at 3° from the normal to the bc plane, with a harmonic mean of 569. A product of over 999 isn't given as a value, since it is only rough, and the k-mesh's noise can make it far too low.", "A plasma frequency under 0.2 eV may be mostly the k-mesh's noise.", "In this method it has few carriers, whose number rests on a slight overlap of the bands, so these figures are only rough.", "The remaining notes are on the crystal's structure and ground state.", "The ground state's bands, in r²SCAN+rVV10, touch or overlap only slightly, and that functional can close a real gap."]}, "run_times": {"this_property": ["r²SCAN+rVV10 single point with band energies, 16 runs (10 atoms, 200 k-points): from 15 s (bands at 320 k-points) to 2.7 min (bands at 2,600 k-points) on 16 vCPUs, summing to 19 min.", "BoltzTraP2, band interpolation and Boltzmann transport, 4 runs (10 atoms, 4 bands): from 2 s (112 irreducible k-points) to 9 s (1,566 irreducible k-points) on 4 vCPUs, summing to 16 s.", "BoltzTraP2, band interpolation and Boltzmann transport, 2 runs (10 atoms, 4 bands): 42 s (4,324 irreducible k-points) and 4.8 min (13,002 irreducible k-points) on 32 vCPUs.", "Together these used 8.1 vCPU-hours."]}}